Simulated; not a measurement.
{"material": "amorphous SiO₂/largely crystalline HfO₂ with an oxide layer of 75% Sc and 25% Gd", "family": "dipole layers between amorphous silica and largely crystalline hafnia", "design": {"dopant": "Sc", "codopant": "Gd", "share": 25}, "added_cations_1e14_per_cm2": {"Gd": 1.81, "Sc": 5.44}, "method": "Learned potentials made this structure. NEP89 quenched the two films, and PET-MAD relaxed them, and then, with every mass set to 25 u, melted the middle of the stack at 5000 K, held it at 3200 K for 4.5 ps, cooled it to 1400 K in 9 ps and then to 100 K, and relaxed it. r²SCAN in VASP at 420 eV (PAW, Γ point, dipole correction) then relaxed it for up to 12 steps, towards 0.12 eV/Å. Atoms tagged 0 stayed where the potentials put them, and those tagged 2 moved as one body. A threshold shift is the vacuum step of a blank, which is the same stack with a layer of HfO₂, less this stack's. The learned potential is poor for open 4f shells, so it melted Y in place of Gd, and only the DFT relaxation tells the two apart. There Gd is trivalent, with its 4f electrons held in the core, so their levels are left out of the gap. Our DFT code has no PAW file of Eu, Gd or Yb with 4f in the core, so VASP calculated these cells. The undoped ones are our DFT code's.", "check_against_measurements": "This method missed its check: for six elements, differences between mean shifts were 0.32 V off, where 0.25 was allowed and predicting no change gives 0.44. That supports a large change's direction, and not its size. The other quantities are unchecked. Measured with Gd alone, in other stacks: about −0.35 V from a cap of unknown dose, though +0.11 V without the gate's silicon overlayer (Caraveo-Frescas et al., Applied Physics Letters, 2012). Measured with Sc alone, in other stacks: −0.05 V for a whole film of its oxide, with fixed charge taken out (Adachi et al., ECS Transactions 11(4), 157, 2007).", "limits": "There is no silicon channel, gate metal or fixed charge, and the layer was put at the interface by hand. The potentials have no explicit long-range electrostatics. PET-MAD's energies favour large dipoles more than r²SCAN's do, so it probably exaggerates differences between layers. The slab's free faces can set its gap. The melt's height is fixed by an assumed volume for each oxide, which the added thickness mostly repeats.", "note": "This is one small glass. Its step scatters from glass to glass by 0.6 to 1.2 V, depending on the layer, so only the mean of many is a prediction. A state's shares are of its weight inside VASP's PAW spheres, and another division would give other shares.", "zero_of_the_shifts": "The blank only adds HfO₂ to HfO₂, which should shift nothing, yet its vacuum step lies 0.26 ± 0.05 V from that of the stack with no layer, for an unknown cause. So the zero of these shifts is unsure by about that much, and those from the blank were mostly more negative than the measured ones.", "threshold_shift_of_all_cells_V": {"mean": -0.302, "standard_error": 0.073, "cells": 128, "mean_from_the_stack_with_no_layer": -0.037}, "r2SCAN": {"vacuum_step_hafnia_less_silica_eV": -0.653, "slab_gap_eV": 3.789, "highest_filled_state_shares": {"O": 0.94, "Si": 0.0, "Hf": 0.05, "Sc": 0.01, "Gd": 0.0}, "lowest_empty_state_shares": {"O": 0.17, "Si": 0.0, "Hf": 0.72, "Sc": 0.11, "Gd": 0.0}, "threshold_shift_V": -0.974, "largest_force_left_eV_per_angstrom": 0.152, "dopants": {"Gd": {"effective_coordination_number": 5.18, "oxygen_bond_angstrom": 2.274, "share_of_its_oxygens_on_Si": 0.3, "share_of_its_oxygens_on_Hf": 0.7}, "Sc": {"effective_coordination_number": 5.03, "oxygen_bond_angstrom": 2.098, "share_of_its_oxygens_on_Si": 0.43, "share_of_its_oxygens_on_Hf": 0.77}}, "Si_O_Si_bridges": 42, "oxygens_on_one_Si": 12, "O_O_bonds": 0}, "structure_from_the_learned_potentials": {"cell_angstrom": [10.5, 10.5, 29.0], "elements": "O O O Si O Si Si Si O O O O O O Si O Si Si O O O O O O Si O Si O O Si Si Si O Si O O O Si Si O O O O O O O O Si O O O Si O Si O O O O O O Si O Si O Si O Si O Si O Si O O O O O O O Hf O O O O O O Hf Hf Hf O Hf O Hf O O Hf O O O O O O O O O O Hf O O Hf O O O O Hf O Hf Hf O O O O Hf O Hf O O Hf O O O Hf Hf O O Hf Hf Hf Hf O Hf Hf O O Hf Sc O O O O Sc O Gd O O Sc Gd Sc O O O O Sc O Sc", "tags": "10100011111111100111100011000101010111110011101110101110000000100111000011211211212212221111122212121121122211221111222221211221111121222221222111111111111111111111", "positions_angstrom": [[6.811, 7.112, 11.176], [4.009, 0.845, 5.839], [1.653, 2.927, 12.379], [4.506, 9.771, 5.954], [3.148, 3.468, 6.306], [2.521, 4.906, 6.903], [3.257, 4.956, 9.876], [9.318, 2.161, 9.86], [3.173, 8.878, 10.259], [8.95, 5.936, 10.299], [9.169, 10.132, 13.322], [9.172, 7.443, 12.444], [1.79, 5.084, 10.542], [0.65, 4.068, 14.786], [6.126, 2.496, 12.258], [4.399, 2.02, 8.199], [7.486, 9.611, 6.146], [4.431, 2.16, 9.818], [6.403, 3.997, 12.776], [3.663, 0.903, 10.566], [4.548, 9.684, 12.286], [7.993, 0.663, 6.004], [10.472, 0.589, 6.389], [8.596, 8.468, 5.731], [4.34, 9.894, 10.74], [6.659, 5.085, 9.42], [9.773, 7.464, 6.287], [3.448, 8.718, 5.243], [9.188, 4.302, 8.417], [6.405, 5.122, 14.016], [3.411, 1.947, 6.902], [8.215, 4.677, 9.641], [0.634, 7.739, 5.398], [0.854, 3.944, 11.272], [2.069, 1.305, 7.56], [1.584, 9.985, 12.26], [10.355, 4.69, 12.272], [8.47, 7.292, 11.032], [0.749, 2.766, 13.803], [9.215, 0.996, 10.994], [2.666, 6.396, 6.195], [0.243, 10.16, 8.784], [8.791, 8.528, 9.994], [3.556, 3.419, 10.23], [9.787, 2.196, 13.378], [9.349, 5.873, 6.214], [5.689, 9.864, 9.855], [1.94, 8.643, 11.316], [0.772, 8.11, 10.338], [8.902, 1.745, 8.283], [5.816, 2.317, 10.654], [9.834, 4.478, 6.928], [4.399, 5.894, 10.567], [8.915, 1.031, 12.622], [0.269, 2.917, 10.12], [1.863, 9.152, 7.083], [10.144, 7.732, 7.864], [6.03, 9.548, 5.373], [9.42, 3.087, 6.123], [0.948, 4.583, 7.077], [9.185, 1.55, 6.682], [3.348, 5.159, 8.26], [5.871, 6.358, 10.061], [7.209, 9.273, 7.708], [2.166, 7.961, 5.969], [7.296, 1.45, 12.759], [10.226, 8.654, 9.222], [8.233, 3.264, 10.417], [1.078, 0.036, 7.444], [4.611, 9.432, 7.552], [5.838, 8.989, 8.506], [5.655, 7.423, 8.895], [2.988, 4.094, 16.61], [1.677, 1.623, 14.492], [1.621, 4.286, 23.705], [6.435, 4.357, 15.479], [5.88, 9.012, 14.375], [4.06, 0.777, 23.754], [9.777, 7.422, 16.829], [8.131, 3.996, 19.436], [1.656, 2.539, 21.748], [5.608, 0.761, 20.076], [1.62, 0.786, 23.701], [6.872, 7.78, 23.705], [3.417, 10.296, 14.409], [5.497, 4.28, 22.231], [0.249, 4.282, 22.229], [8.166, 6.029, 23.329], [0.061, 4.396, 20.156], [9.936, 2.64, 19.286], [2.49, 8.587, 19.025], [6.166, 7.238, 18.34], [3.002, 0.612, 19.589], [4.062, 4.279, 23.755], [5.497, 0.778, 22.232], [9.31, 0.782, 23.757], [2.88, 7.682, 15.008], [1.658, 9.53, 21.747], [8.344, 1.324, 19.087], [9.313, 4.281, 23.755], [5.186, 6.145, 13.788], [4.585, 1.702, 15.975], [9.629, 2.534, 21.939], [3.818, 9.866, 17.293], [10.402, 7.618, 14.755], [8.164, 9.529, 23.331], [9.634, 9.534, 21.941], [4.38, 2.529, 21.942], [4.512, 9.708, 19.219], [6.323, 9.307, 18.177], [6.907, 6.031, 21.746], [9.632, 6.031, 21.936], [8.384, 6.555, 18.262], [6.684, 2.408, 19.439], [5.279, 7.848, 20.011], [1.094, 4.422, 16.797], [8.162, 2.531, 23.332], [4.382, 9.528, 21.939], [6.908, 9.525, 21.748], [6.872, 4.283, 23.702], [1.622, 7.78, 23.699], [5.602, 0.527, 14.63], [1.658, 6.028, 21.743], [0.778, 9.395, 19.571], [6.773, 2.731, 17.492], [4.382, 6.028, 21.939], [0.246, 0.784, 22.232], [7.304, 0.553, 15.51], [4.614, 3.174, 19.158], [1.492, 2.933, 18.497], [1.436, 8.83, 14.216], [2.866, 2.466, 19.841], [9.314, 7.779, 23.752], [0.304, 0.87, 20.088], [0.249, 7.78, 22.227], [5.5, 7.778, 22.232], [2.913, 6.028, 23.327], [2.912, 2.53, 23.33], [4.062, 7.778, 23.756], [7.882, 4.496, 17.202], [2.914, 9.527, 23.329], [6.906, 2.529, 21.749], [6.869, 0.779, 23.702], [2.772, 8.022, 17.041], [4.365, 7.904, 13.633], [10.038, 9.201, 18.009], [1.196, 6.451, 17.228], [1.461, 9.522, 16.101], [9.344, 5.542, 16.067], [9.752, 5.765, 13.838], [8.181, 8.384, 16.224], [7.984, 8.498, 14.094], [2.342, 7.687, 12.567], [10.436, 7.666, 20.164], [9.251, 5.871, 19.948], [8.018, 10.326, 17.369], [4.916, 3.623, 16.897], [9.758, 3.4, 17.428], [7.783, 5.977, 13.938], [4.526, 7.25, 17.318], [6.141, 5.25, 17.927], [2.941, 0.988, 12.832], [4.858, 1.863, 13.102], [2.828, 0.673, 16.092]]}, "structure_after_r2SCAN": {"cell_angstrom": [10.5, 10.5, 29.0], "elements": "O O O Si O Si Si Si O O O O O O Si O Si Si O O O O O O Si O Si O O Si Si Si O Si O O O Si Si O O O O O O O O Si O O O Si O Si O O O O O O Si O Si O Si O Si O Si O Si O O O O O O O Hf O O O O O O Hf Hf Hf O Hf O Hf O O Hf O O O O O O O O O O Hf O O Hf O O O O Hf O Hf Hf O O O O Hf O Hf O O Hf O O O Hf Hf O O Hf Hf Hf Hf O Hf Hf O O Hf Sc O O O O Sc O Gd O O Sc Gd Sc O O O O Sc O Sc", "tags": "10100011111111100111100011000101010111110011101110101110000000100111000011211211212212221111122212121121122211221111222221211221111121222221222111111111111111111111", "positions_angstrom": [[6.8, 7.109, 11.17], [4.009, 0.845, 5.839], [1.613, 2.852, 12.328], [4.506, 9.771, 5.954], [3.148, 3.468, 6.306], [2.521, 4.906, 6.903], [3.279, 4.934, 9.879], [9.328, 2.108, 9.855], [3.228, 8.814, 10.259], [8.92, 5.91, 10.274], [9.269, 10.005, 13.309], [9.168, 7.385, 12.419], [1.798, 5.021, 10.515], [0.568, 3.965, 14.702], [6.126, 2.256, 12.206], [4.399, 2.02, 8.199], [7.486, 9.611, 6.146], [4.426, 2.106, 9.812], [6.422, 3.771, 12.642], [3.602, 0.856, 10.517], [4.572, 9.692, 12.305], [7.993, 0.663, 6.004], [10.472, 0.589, 6.389], [8.596, 8.468, 5.731], [4.348, 9.878, 10.752], [6.64, 5.055, 9.433], [9.773, 7.464, 6.287], [3.448, 8.718, 5.243], [9.188, 4.302, 8.417], [6.31, 4.883, 13.862], [3.411, 1.947, 6.902], [8.199, 4.632, 9.64], [0.634, 7.739, 5.398], [0.84, 3.891, 11.221], [2.069, 1.305, 7.56], [1.519, 9.919, 12.116], [10.307, 4.606, 12.194], [8.462, 7.263, 11.011], [0.668, 2.675, 13.73], [9.265, 0.899, 10.937], [2.666, 6.396, 6.195], [0.243, 10.16, 8.784], [8.787, 8.516, 9.992], [3.646, 3.418, 10.251], [9.714, 2.112, 13.294], [9.349, 5.873, 6.214], [5.693, 9.851, 9.86], [1.92, 8.584, 11.219], [0.794, 8.033, 10.217], [8.902, 1.745, 8.283], [5.836, 2.124, 10.592], [9.834, 4.478, 6.928], [4.386, 5.917, 10.572], [8.93, 0.871, 12.56], [0.283, 2.864, 10.062], [1.863, 9.152, 7.083], [10.144, 7.732, 7.864], [6.03, 9.548, 5.373], [9.42, 3.087, 6.123], [0.948, 4.583, 7.077], [9.185, 1.55, 6.682], [3.348, 5.159, 8.26], [5.866, 6.349, 10.054], [7.209, 9.273, 7.708], [2.166, 7.961, 5.969], [7.306, 1.21, 12.616], [10.207, 8.655, 9.204], [8.245, 3.214, 10.405], [1.078, 0.036, 7.444], [4.611, 9.432, 7.552], [5.838, 8.989, 8.506], [5.655, 7.423, 8.895], [2.843, 3.791, 16.475], [1.571, 1.514, 14.421], [1.422, 3.93, 23.418], [6.408, 4.079, 15.298], [5.564, 8.561, 14.307], [3.861, 0.42, 23.468], [9.6, 7.124, 16.684], [7.957, 3.648, 19.217], [1.457, 2.183, 21.461], [5.425, 0.43, 19.82], [1.421, 0.43, 23.414], [6.674, 7.424, 23.419], [3.148, 10.09, 14.284], [5.299, 3.924, 21.945], [0.051, 3.926, 21.943], [7.967, 5.673, 23.043], [-0.097, 4.04, 19.886], [9.766, 2.288, 19.044], [2.338, 8.255, 18.828], [5.995, 6.897, 18.086], [2.832, 0.284, 19.348], [3.864, 3.922, 23.469], [5.298, 0.422, 21.946], [9.112, 0.425, 23.47], [2.622, 7.443, 14.856], [1.459, 9.174, 21.46], [8.174, 1.003, 18.891], [9.115, 3.924, 23.468], [4.942, 5.705, 13.674], [4.448, 1.365, 15.812], [9.43, 2.177, 21.653], [3.682, 9.535, 17.096], [10.263, 7.45, 14.726], [7.965, 9.172, 23.044], [9.435, 9.178, 21.655], [4.182, 2.172, 21.655], [4.352, 9.349, 19.021], [6.133, 8.962, 18.0], [6.709, 5.675, 21.459], [9.433, 5.675, 21.649], [8.166, 6.21, 18.053], [6.522, 2.08, 19.203], [5.09, 7.466, 19.762], [0.974, 4.147, 16.7], [7.964, 2.174, 23.045], [4.184, 9.171, 21.652], [6.71, 9.169, 21.462], [6.674, 3.926, 23.415], [1.423, 7.423, 23.412], [5.274, 0.095, 14.416], [1.46, 5.671, 21.456], [0.614, 9.051, 19.34], [6.648, 2.371, 17.252], [4.184, 5.672, 21.652], [0.048, 0.428, 21.945], [7.072, 0.004, 15.153], [4.461, 2.828, 18.917], [1.332, 2.541, 18.259], [1.255, 8.716, 14.104], [2.72, 2.124, 19.61], [9.115, 7.423, 23.465], [0.122, 0.511, 19.826], [0.051, 7.424, 21.94], [5.302, 7.422, 21.945], [2.715, 5.672, 23.041], [2.714, 2.174, 23.044], [3.864, 7.422, 23.469], [7.732, 4.178, 16.972], [2.715, 9.171, 23.043], [6.707, 2.173, 21.462], [6.671, 0.423, 23.415], [2.625, 7.727, 16.859], [4.14, 7.466, 13.511], [9.854, 8.897, 17.793], [1.023, 6.162, 17.082], [1.306, 9.343, 15.989], [9.136, 5.28, 15.872], [9.595, 5.65, 13.757], [7.946, 8.016, 16.12], [7.779, 8.42, 14.02], [2.227, 7.591, 12.45], [10.259, 7.318, 19.891], [9.039, 5.504, 19.696], [7.809, 10.026, 17.156], [4.788, 3.326, 16.694], [9.6, 3.097, 17.211], [7.591, 5.872, 13.75], [4.359, 6.917, 17.07], [5.969, 4.894, 17.71], [2.796, 0.932, 12.74], [4.819, 1.678, 13.036], [2.637, 0.469, 16.046]]}, "run_times": ["melt and quench of 2 cells with the learned potential PET-MAD, 64 runs (164 atoms): 2,049 to 6,253 s each on 4 vCPUs (AMD EPYC, Intel Xeon).", "r²SCAN relaxation in VASP, 128 runs (164 atoms): 1,185 to 4,456 s each on 16 vCPUs (AMD EPYC, Intel Xeon).", "HSE06 single point in VASP, 4 runs (164 atoms): 1,251 to 1,996 s each on 16 vCPUs (AMD EPYC, Intel Xeon)."]}